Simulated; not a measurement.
{"formula": "Cs3B6H12Se4Br", "space_group": "P6_3mc", "property": "band gap under pressure", "method": {"name": "r²SCAN, from cells of slightly less and more volume with the shape and atoms relaxed, at 0 K", "program": "dft", "known_error": "In our tests of r²SCAN on nine mostly stiff crystals without moments, the gap's dE/d ln V was on average 1.0 eV from the measured one and its dE/dP 7 meV per GPa, though a soft crystal's error per GPa can be many times that."}, "notes": ["The remaining notes are on the crystal's structure and ground state.", "The gap in r²SCAN is typically 20 to 30% too narrow, by our tests."], "caution": "Some of these results are doubtful; see the notes after them.", "values": {"gap_slope_with_pressure_meV_per_GPa": 52.1, "gap_slope_with_log_volume_eV": -0.65, "least_direct_gap_slope_with_log_volume_eV": -0.69, "hydrostatic_bulk_modulus_GPa": 12.4}, "structure": {"cell": {"a": 10.721, "c": 8.887}, "sites": [["Cs", "6c", 0.1558, 0.8442, 0], ["B", "6c", 0.2308, 0.7692, 0.3657], ["B", "6c", 0.4363, 0.5637, 0.6689], ["H", "6c", 0.4338, 0.5662, 0.8046], ["H", "6c", 0.4963, 0.5037, 0.6174], ["H", "12d", 0.1076, 0.4044, 0.3236], ["Se", "2b", "1/3", "2/3", 0.2765], ["Se", "6c", 0.2258, 0.7742, 0.5969], ["Br", "2a", 0, 0, 0.254]], "relaxed_in": "r²SCAN", "starting_structure": "a calculated one from the Materials Project"}, "ground_state": {"method": "r²SCAN", "program": "dft", "energy_above_hull_meV_per_atom": 0, "band_gap_eV": 5.02, "magnetic_order": "none"}, "notes_on_the_results": {"notes": ["With 2% less and more volume (steps of 0.02 in ln V), and the shape and atoms relaxed, the pressure changes by +0.26 and −0.23 GPa, which is a bulk modulus of 12.4 GPa. Each 1% of volume changes a by 0.37% and c by 0.26%.", "The r²SCAN gap changes by +12 meV when squeezed and by −14 meV when stretched, so dE/d ln V is −0.65 eV and dE/dP is 52.1 meV per GPa.", "The least direct gap changes by +12 meV when squeezed and by −15 meV when stretched, so its dE/d ln V is −0.69 eV and its dE/dP is 55.1 meV per GPa.", "A slope of under 1 eV in the volume is within the method's error, so even its sign is unsure."]}, "run_times": {"this_property": ["r²SCAN relaxation in a fixed cell, 5 runs (52 atoms, 80 k-points): from 54 s (1 step) to 3.1 min (6 steps) on 16 vCPUs (Intel Xeon), summing to 7.0 min.", "r²SCAN single point with band energies, 3 runs (52 atoms, 3×3×3 k-mesh, bands at 21 k-points): 32 to 44 s each on 16 vCPUs (Intel Xeon), summing to 1.9 min.", "Together these used 2.4 vCPU-hours."]}}